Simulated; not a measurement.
{"material": "amorphous As₃₃Ga₁₂Se₅₅", "nominal_atomic_percent": {"As": 33.0, "Ga": 12.0, "Se": 55.0}, "how_its_cells_were_made": "A learned potential (a NEP) cooled 6 melts of about 100 atoms (starting temperature 1200 K) at 0.7 K/ps, under 0.3 GPa, and another, PET-MAD, annealed them. VASP, in r²SCAN+rVV10 without spin, then relaxed each glass's atoms and volume at 0 K. The melts were cooled under a load, which was chosen to bring six trial glasses near their measured densities. So fast a quench leaves more disorder than a real glass has, and the composition may really crystallise or unmix.", "cell": "Number 6 of 6. One cell's values scatter about the glass's.", "atoms_in_the_cell": {"As": 34, "Ga": 12, "Se": 56}, "structure": {"method": "A learned potential's quench, last relaxed in r²SCAN+rVV10 by our DFT code.", "cubic_cell_side_angstrom": 14.307, "positions_angstrom": {"As": [[0.82, 12.73, 13.3], [10.01, 13.0, 10.41], [10.51, 9.3, 11.45], [0.82, 13.98, 9.33], [6.01, 9.96, 9.3], [2.23, 1.6, 8.45], [6.03, 11.89, 3.32], [12.02, 8.6, 1.64], [8.16, 8.14, 6.81], [4.27, 0.71, 3.54], [4.08, 8.24, 8.77], [1.48, 0.03, 1.79], [7.56, 13.53, 10.46], [4.52, 3.29, 9.94], [8.56, 3.96, 11.71], [13.08, 5.03, 3.06], [12.51, 6.67, 10.18], [11.66, 11.71, 4.12], [12.47, 6.44, 12.66], [13.95, 8.5, 12.66], [9.73, 12.3, 2.74], [10.04, 7.21, 10.09], [1.76, 0.67, 12.75], [10.93, 4.67, 7.57], [9.59, 1.84, 9.02], [2.2, 6.72, 7.61], [8.11, 12.14, 4.62], [0.11, 4.61, 8.06], [4.94, 7.59, 4.76], [7.28, 0.8, 2.23], [13.42, 8.88, 3.71], [2.57, 10.15, 7.98], [5.36, 2.14, 6.54], [13.33, 13.9, 6.21]], "Ga": [[3.89, 12.2, 11.37], [5.74, 5.28, 13.27], [1.52, 11.48, 4.85], [7.32, 5.22, 2.19], [3.3, 5.91, 11.59], [4.36, 9.14, 12.9], [8.37, 8.83, 2.86], [9.59, 0.92, 12.98], [10.16, 3.22, 2.57], [4.23, 7.18, 0.83], [13.44, 3.52, 0.33], [12.12, 0.74, 2.07]], "Se": [[10.65, 2.96, 12.29], [9.52, 10.65, 9.76], [2.45, 12.4, 0.78], [3.37, 1.6, 1.53], [6.79, 12.99, 1.27], [3.51, 10.5, 5.81], [3.7, 0.28, 11.45], [12.92, 0.12, 8.52], [1.67, 11.32, 11.62], [14.28, 11.74, 6.65], [13.04, 12.92, 2.51], [0.7, 8.49, 7.55], [2.77, 8.95, 0.35], [9.48, 8.95, 5.01], [10.55, 13.03, 12.71], [4.19, 2.84, 4.53], [9.75, 10.26, 1.46], [12.97, 5.36, 6.32], [10.5, 2.39, 6.85], [7.76, 0.42, 8.36], [5.62, 11.08, 12.54], [11.89, 2.23, 3.88], [7.89, 0.24, 4.5], [11.05, 13.2, 5.9], [6.68, 10.05, 6.99], [4.66, 11.84, 8.99], [0.77, 2.7, 6.83], [9.14, 6.3, 12.1], [12.83, 9.57, 10.78], [2.91, 8.22, 10.94], [9.6, 1.16, 1.19], [6.99, 3.8, 0.26], [4.49, 4.08, 7.69], [2.3, 4.03, 10.56], [6.65, 6.43, 6.03], [6.11, 9.61, 2.63], [14.22, 4.83, 12.74], [6.18, 7.66, 13.68], [11.46, 4.78, 1.16], [0.62, 3.79, 2.22], [14.21, 7.08, 2.22], [4.96, 5.98, 2.84], [3.37, 5.19, 13.91], [0.06, 1.11, 11.1], [12.92, 1.26, 14.2], [2.89, 6.36, 5.35], [13.07, 10.0, 0.03], [2.0, 13.97, 4.15], [0.81, 10.31, 2.89], [8.28, 3.8, 3.85], [5.62, 5.39, 10.81], [8.81, 6.92, 1.58], [3.78, 0.36, 7.14], [8.51, 3.99, 9.25], [7.34, 0.92, 12.14], [12.26, 4.18, 9.6]]}}, "density": {"method": "The volume that VASP's r²SCAN+rVV10 gave after the learned potential's quench.", "known_error": "It was about 4% under the measured density in 32 chalcogenide glasses and films.", "g_per_cm3": 4.43}, "thermal_conductivity": {"method": "Calculated by the harmonic theory of Allen and Feldman, in r²SCAN+rVV10 without spin, by our plane-wave PAW DFT code. That relaxed the cell's atoms again at its volume, to 0.003 eV/Å, and found its force constants by perturbation theory, at 420 eV and Γ. They were interpolated to 4×4×4 wavevectors, with the long-ranged forces of the Born charges. A mode's diffusivity sums its couplings to the others by the heat flux, and we gave that sum's delta function a Gaussian's standard deviation of 0.4 meV, which is four spacings of the lower half of the modes. The modes have Bose–Einstein statistics, and the structure is frozen at every temperature. Anharmonicity, the long free paths of sound waves, any electrons' heat and a film's interfaces are left out.", "known_error": "It usually reads low, and it failed its check on changes. For about 35 chalcogenide glasses and films at room temperature, it gave a median of about 0.75 of the measured value, and 0.6 to 1.15 for eight in ten. Most bulk selenides read about 0.7, as did Ge₂Sb₂Te₅, the best-measured film, while one laboratory's films and two Te-rich glasses mostly read high. It followed the changes among bulk Ge–Ga–Se glasses, but among like tellurides it did worse than assuming none. Other temperatures are unchecked, and many such glasses soften or crystallise below 600 K.", "at_300_k_w_per_m_k": 0.155, "along_x_y_and_z_at_300_k_w_per_m_k": [0.111, 0.186, 0.169], "by_temperature_w_per_m_k": {"100 K": 0.138, "150 K": 0.148, "200 K": 0.152, "250 K": 0.154, "300 K": 0.155, "400 K": 0.157, "500 K": 0.157, "600 K": 0.158}}, "dielectric_response": {"method": "Perturbation theory in r²SCAN+rVV10 by our DFT code, on one shifted k-point, with the ions' part from the harmonic modes at Γ. One soft mode can dominate that part in a cell.", "known_error": "These weren't checked against measurements, and defect levels in a quenched cell's gap can inflate them. In 99 chalcogenide cells the electronic constant was a median 6% above that of a method in VASP, and the static one 9%.", "electronic_dielectric_constant": 8.23, "static_dielectric_constant": 14.1, "mean_born_charges_e": {"As": 1.42, "Ga": 2.48, "Se": -1.39}}, "run_times": ["r²SCAN+rVV10 relaxation, perturbation theory with a field and Allen–Feldman sums in our DFT code (102 atoms): 3,659 s on 16 vCPUs (AMD EPYC)."]}